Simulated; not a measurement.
{"formula": "Th2N2Se", "space_group": "P-3m1", "property": "infrared spectrum", "method": {"name": "r²SCAN, from the harmonic vibrations at Γ and the Born charges", "program": "dft", "known_error": "In our tests of r²SCAN on 200 measured infrared and Raman lines of 41 crystals, half of the frequencies were within 1.6% and nine in ten within 7%, soft ones worst, but no intensity was compared with a measurement."}, "notes": ["By symmetry, the optical modes are 2A1g + 2Eg, seen in Raman spectra alone; and 2A2u + 2Eu, seen in infrared spectra alone.", "Only a few kinds of bond are examined in naming a mode's motion, so it may also stretch others.", "The lines are at their harmonic, transverse frequencies. Stability away from Γ wasn't calculated. Intensities are areas, averaged over directions and for a mole of the formula as it's written. A relative one has the largest as 100, and is null where symmetry forbids the line. Brackets give the direction of the field that is absorbed. Only the main shares of the kinetic energy are given.", "The values leave out spin–orbit coupling.", "The remaining notes are on the crystal's structure and ground state.", "The gap in r²SCAN is typically 20 to 30% too narrow, by our tests."], "caution": "The crystal's structure or ground state is in some doubt; see the notes after the results.", "structure": {"cell": {"a": 4.04, "c": 7.194}, "sites": [["Th", "2d", "1/3", "2/3", 0.2966], ["N", "2d", "1/3", "2/3", 0.6259], ["Se", "1a", 0, 0, 0]], "relaxed_in": "r²SCAN", "starting_structure": "a calculated one from the Materials Project"}, "values": {"infrared_active_lines": 4, "strongest_line_cm-1": 352, "its_intensity_km_per_mol": 4981, "total_intensity_km_per_mol": 7534, "highest_polar_longitudinal_frequency_cm-1": 610, "lines": [{"frequency_cm-1": 98, "symmetry": "Eg", "relative_intensity": null, "raman_active": true, "kinetic_energy": "Th 100%"}, {"frequency_cm-1": 123, "symmetry": "Eu (⊥ c)", "relative_intensity": 5, "raman_active": false, "kinetic_energy": "Se 86%"}, {"frequency_cm-1": 148, "symmetry": "A2u (∥ c)", "relative_intensity": 9, "raman_active": false, "kinetic_energy": "Se 83%, Th 16%"}, {"frequency_cm-1": 176, "symmetry": "A1g", "relative_intensity": null, "raman_active": true, "kinetic_energy": "Th 98%"}, {"frequency_cm-1": 352, "symmetry": "Eu (⊥ c)", "relative_intensity": 100, "raman_active": false, "kinetic_energy": "N 95%", "motion": "stretches Th–N"}, {"frequency_cm-1": 428, "symmetry": "Eg", "relative_intensity": null, "raman_active": true, "kinetic_energy": "N 100%", "motion": "stretches Th–N"}, {"frequency_cm-1": 480, "symmetry": "A1g", "relative_intensity": null, "raman_active": true, "kinetic_energy": "N 98%", "motion": "stretches Th–N"}, {"frequency_cm-1": 490, "symmetry": "A2u (∥ c)", "relative_intensity": 37, "raman_active": false, "kinetic_energy": "N 94%", "motion": "stretches Th–N"}]}, "ground_state": {"method": "r²SCAN", "program": "dft", "energy_above_hull_meV_per_atom": 0, "magnetic_order": "none"}, "notes_on_the_results": {"notes": ["The Born charges, as means over directions and each element's atoms, are 5.27 for Th, −3.96 for N and −2.61 for Se. A line's dipole needn't follow from the mean Born charges, since their principal values run from −3.33 to −2.26 for Se.", "The remaining notes are on the crystal's structure and ground state.", "Learned potentials relaxed some other structures of this formula and put them higher, and DFT didn't calculate them, so one may still be lower."]}, "run_times": {"this_property": ["r²SCAN DFPT Γ-point phonons, permittivity and Born charges with their ground state (5 atoms, 196 k-points, further k-points of its own for the field's response): 24 s on 16 vCPUs (Intel Xeon)."]}}